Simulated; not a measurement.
{"formula": "V4GePN2", "space_group": "P-6m2", "property": "altermagnetism and spin splitting", "method": {"name": "r²SCAN", "program": "dft", "known_error": "Its classing of a given order agreed with a second analysis for all 137 antiferromagnets in our tests, so it is as sure as the calculated order and structure."}, "notes": ["In the calculated order, spins are opposed in all of the V1–V2 pairs at 2.73 Å and in none of the V1–V1 pairs at 3.03 Å. An element's sites are numbered as they come in the structure. The real crystal's pattern can be another.", "The remaining notes are on the crystal's structure and ground state.", "r²SCAN can give a metal moments that are too large, or that the real one lacks, and can choose the wrong order."], "structure": {"cell": {"a": 3.028, "c": 11.527}, "sites": [["V", "2g", 0, 0, 0.3567], ["V", "2h", "1/3", "2/3", 0.1751], ["Ge", "1a", 0, 0, 0], ["P", "1d", "1/3", "2/3", 0.5], ["N", "2i", "2/3", "1/3", 0.2596]], "relaxed_in": "r²SCAN", "starting_structure": "a calculated one from the Open Quantum Materials Database"}, "values": {"is_altermagnet": false, "largest_spin_moment_within_a_sphere_μB": 0.98, "best_other_order_less_best_altermagnet_meV_per_magnetic_atom": -22}, "ground_state": {"method": "r²SCAN", "program": "dft", "energy_above_hull_meV_per_atom": 108, "magnetic_order": "antiferromagnetic"}, "notes_on_the_results": {"notes": ["It isn't an altermagnet, since a translation takes one spin's atoms to the other's, which makes the two spins' bands the same at every k-point. Of the orders that were searched, the best altermagnet lies 22 meV per V higher. That compares the best order of each sort on the structure and k-points of the search's rougher runs, and so leaves out what each gains by relaxing."]}}